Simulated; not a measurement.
{"formula": "Ti6MnCo5", "space_group": "Immm", "property": "Bader charges", "method": {"name": "r²SCAN, with Bader's analysis of the density", "program": "our DFT code", "known_error": "In our tests on over 100 crystals, our DFT code's and VASP's mean charges of an element differed by 0.01 e in the median, and by about 0.3 e at most, in perchlorates, where our DFT code's match a calculation with all the electrons."}, "notes": ["A Bader charge is not an oxidation state: in a salt it's usually smaller, and in an alloy it also counts how the atoms share the space.", "Our own script averages the atoms' charges, and gives any maximum of the density on a bond between two like atoms of a non-metal or metalloid to those atoms.", "Electrons between the atoms, as in an electride, count as an atom's unless the density has a maximum there.", "The remaining notes are on the crystal's structure and ground state.", "r²SCAN puts the magnetic metals Cr, Fe and Co too low in energy beside many of their compounds, so one that has been made can seem unstable, most of all where that element is among its competing phases.", "r²SCAN can give a metal moments that are too large, or that the real one lacks, and can choose the wrong order."], "values": {"mean_charges_e": {"Ti": 1.3, "Mn": -1.2, "Co": -1.32}, "mean_basin_volumes_Å3": {"Ti": 9.8, "Mn": 16.4, "Co": 16.7}}, "structure": {"cell": {"a": 4.22, "b": 5.951, "c": 12.651}, "sites": [["Ti", "4g", 0, 0.2462, 0], ["Ti", "8l", 0, 0.2522, 0.335], ["Mn", "2b", 0, 0.5, 0.5], ["Co", "2c", 0.5, 0.5, 0], ["Co", "4i", 0, 0, 0.1668], ["Co", "4j", 0.5, 0, 0.3329]], "relaxed_in": "r²SCAN", "starting_structure": "a calculated one from the Alexandria database"}, "ground_state": {"method": "r²SCAN", "program": "our DFT code", "energy_above_hull_meV_per_atom": 1, "magnetic_order": "ferromagnetic"}, "run_times": {"this_property": ["Our DFT code, r²SCAN single point with Bader charges (12 atoms, 540 k-points, spin-polarised): 80 s on 16 vCPUs (Intel Xeon)."]}}